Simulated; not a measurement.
{"formula": "CdS", "space_group": "P6_3mc", "property": "a dopant's or impurity's charge states, levels and formation energy", "of": {"defect": "Ir on Cd's site"}, "series": ["Guests on Cd's site in CdS (P6_3mc)", "Ir on Cd's site in different crystals"], "results": {"r²SCAN+rVV10": {"method": {"name": "r²SCAN+rVV10 supercell at one k-point, searched from several starting structures in PBEsol, corrected for its size, and set against HSE06's band edges, with the energies of the states that are stable or nearly so from a larger supercell of 96 atoms", "program": "VASP 6.6.1 for the supercells and the alignment of the band edges, and our DFT code for the host's permittivities, gap in HSE06 and competing phases, with our own scripts for the search, the relaxations and the size correction", "known_error": "As it's run here, against 33 measured levels of 4d and 5d metals on a site (21 in Si or Ge), this method was 0.18 eV off on average, or 14% of the gap (35% at worst), and mostly too high, where guessing mid-gap is 26% off. Any that it didn't find in the gap (5) count as at its edge. That passed our mark. The tests of the method as it's run here weren't blind: the calculation, and our rules for which values count, were refined after results on those cases had been seen, though nothing was fitted to them. Formation energies were checked only for 8 interstitial 3d metals in Si, and were 0.43 eV (16%) from measured ones on average, and mostly too low.", "formation_energies": "They are VASP's, all raised by 0.11 eV, which is our DFT code's difference from it on single points at a charge of 0, each with its own elements. That is because VASP's PAW files here are lighter."}, "values": {"host_band_gap_in_HSE06_eV": 2.23, "stable_charges": [3, 2, 1, 0], "transition_levels": [{"charges": "+3/+2", "above_valence_band_eV": 0.05, "below_conduction_band_eV": 2.18}, {"charges": "+2/+1", "above_valence_band_eV": 0.51, "below_conduction_band_eV": 1.72}, {"charges": "+1/0", "above_valence_band_eV": 1.07, "below_conduction_band_eV": 1.15}], "formation_energy_with_fermi_level_at_valence_band_top_eV": {"+3": 1.2, "+2": 1.25, "+1": 1.76, "0": 2.83, "-1": 5.2, "-2": 8.2}, "formation_energy_with_fermi_level_in_mid_gap_eV": 2.83, "growth_for_these_energies": {"favours_the_defect": "most", "chemical_potentials_from_elements_at_0_K_eV": {"Ir": 0.0, "Cd": -0.7}, "in_equilibrium_with": ["elemental Ir", "solid CdIr₂S₄ from OQMD"]}, "unpaired_electrons": {"+3": 0, "+2": 1, "+1": 2, "0": 3}, "capture_of_a_carrier": {"charge_before": 1, "captures": "electron", "zero_phonon_line_eV": 1.15, "relaxation_energy_eV": 0.39, "mean_phonon_energy_meV": 31, "huang_rhys_factor": 12.7, "classical_barrier_to_nonradiative_capture_eV": 0.38, "emission_peak_if_radiative_eV": 0.77, "emission_width_at_300_K_eV": 0.35}}, "bader_charges": {"method": "Bader's partition of r²SCAN+rVV10's density in our DFT code, on VASP's structures and spins, in units of e. They are usually much smaller than formal charges.", "by_the_cell's_charge": {"+3": {"guest": 0.68, "atom_that_it_replaces": 0.94, "nearest_neighbours": [{"element": "S", "count": 4, "mean_charge": -0.56, "in_the_perfect_crystal": -0.94}]}, "+2": {"guest": 0.64, "atom_that_it_replaces": 0.94, "nearest_neighbours": [{"element": "S", "count": 4, "mean_charge": -0.65, "in_the_perfect_crystal": -0.94}]}, "+1": {"guest": 0.58, "atom_that_it_replaces": 0.94, "nearest_neighbours": [{"element": "S", "count": 4, "mean_charge": -0.73, "in_the_perfect_crystal": -0.94}]}, "0": {"guest": 0.49, "atom_that_it_replaces": 0.94, "nearest_neighbours": [{"element": "S", "count": 4, "mean_charge": -0.81, "in_the_perfect_crystal": -0.94}]}}}, "second_code": {"method": "Our DFT code repeated the stable states in r²SCAN+rVV10 as single points on VASP's structures and spins, with its own PAW files and its own energies of the elements. It then searched each for a lower electronic state, with the spin free and the atoms held. The structures, the band edges, any change in a larger supercell and any hydrogen-like estimate are taken from the first calculation, so those aren't checked.", "levels_above_valence_band": {"(+3/+2)": {"VASP_eV": 0.05, "dft_eV": 0.09, "difference_as_percent_of_the_gap": 1.7}, "(+2/+1)": {"VASP_eV": 0.51, "dft_eV": 0.54, "difference_as_percent_of_the_gap": 1.2}, "(+1/0)": {"VASP_eV": 1.07, "dft_eV": 1.08, "difference_as_percent_of_the_gap": 0.4}}, "formation_energy_from_the_elements_in_mid_gap": {"VASP_eV": 3.43, "dft_eV": 3.53, "difference_as_percent": 3.1}, "search_by_charge": {"+3": "It found no state more than 0.05 eV lower.", "+2": "It found no state more than 0.05 eV lower.", "+1": "It found no state more than 0.05 eV lower.", "0": "It found no state more than 0.05 eV lower."}}, "g0w0": {"method": "Our DFT code ran G₀W₀ from r²SCAN, without spin–orbit coupling, on the host's own cell, with a k-mesh of 4×4×3, and on the defect's closed shells, with the supercell's 48 sites and one k-point. A closed shell's quasiparticle gives the level with the atoms held, and our own code corrects that for the cell's size, taking its charge as a point. VASP's energy of the relaxation that follows is added where an electron leaves, and subtracted where one arrives. A level that takes several electrons at once is the mean of its steps. These levels weren't converged in the cell's size or checked against measurements, and a d or f level can depend strongly on the functional from which G₀W₀ starts.", "host's_gap_eV": 2.5, "levels": {"(+3/+2)": {"r²SCAN+rVV10's_level_as_percent_of_HSE06's_gap": 2, "G₀W₀'s_level_above_its_valence_band_eV": 0.13, "as_percent_of_its_gap": 5, "steps": [{"from_charge": 3, "to_charge": 2, "G₀W₀'s_level_with_the_atoms_held_eV": 0.44, "r²SCAN+rVV10's_relaxation_energy_eV": 0.36, "change_in_a_larger_supercell_eV": 0.05}]}}}}, "HSE06": {"method": {"name": "HSE06 supercell at one k-point, with the atoms relaxed from where r²SCAN+rVV10 left them after a search in PBEsol, and corrected for its size, with r²SCAN+rVV10's changes of energy in a larger supercell of 96 atoms", "program": "Our DFT code, after the semilocal runs in VASP 6.6.1, with our own scripts for the search, the relaxations and the size correction", "known_error": "As it's run here, against 33 measured levels of 4d and 5d metals on a site (21 in Si or Ge), this method was 0.12 eV off on average, or 10% of the gap (32% at worst), and mostly too high, where guessing mid-gap is 26% off. Any that it didn't find in the gap (6) count as at its edge. That passed our mark. The tests of the method as it's run here weren't blind: the calculation, and our rules for which values count, were refined after results on those cases had been seen, though nothing was fitted to them."}, "values": {"host_band_gap_eV": 2.23, "stable_charges": [2, 1, 0], "transition_levels": [{"charges": "+2/+1", "above_valence_band_eV": 0.42, "below_conduction_band_eV": 1.81}, {"charges": "+1/0", "above_valence_band_eV": 0.97, "below_conduction_band_eV": 1.25}]}}, "DD-RSH-CAM": {"method": {"name": "DD-RSH-CAM supercell at one k-point, with the atoms relaxed from where r²SCAN+rVV10 left them after a search in PBEsol, and corrected for its size, with r²SCAN+rVV10's changes of energy in a larger supercell of 96 atoms", "program": "Our DFT code, after the semilocal runs in VASP 6.6.1, with our own scripts for the search, the relaxations and the size correction", "known_error": "As it's run here, against 31 measured levels of 4d and 5d metals on a site (21 in Si or Ge), this method was 0.17 eV off on average, or 13% of the gap (32% at worst), and mostly too high, where guessing mid-gap is 25% off. Any that it didn't find in the gap (6) count as at its edge. That passed our mark. It gave no value for 2 more. The tests of the method as it's run here weren't blind: the calculation, and our rules for which values count, were refined after results on those cases had been seen, though nothing was fitted to them."}, "values": {"host_band_gap_eV": 2.81, "stable_charges": [3, 2, 1, 0], "transition_levels": [{"charges": "+3/+2", "above_valence_band_eV": 0.18, "below_conduction_band_eV": 2.63}, {"charges": "+2/+1", "above_valence_band_eV": 0.62, "below_conduction_band_eV": 2.19}, {"charges": "+1/0", "above_valence_band_eV": 1.12, "below_conduction_band_eV": 1.69}]}}}, "formation_energy_from_the_elements_in_mid_gap": {"about": "The guest comes from its element at 0 K, and any atom that it replaces returns to its own, so no compound limits their chemical potentials. The Fermi level is in the middle of HSE06's gap, and each method has its own lowest charge there. The elements have r²SCAN's structures and magnetic orders in each method, but for weak moments and moves worth under 0.05 eV, and any change that r²SCAN found in a larger supercell is added in each. Unless it's noted otherwise, the r²SCAN and rev-vdW-DF2 values are VASP's, shifted by our DFT code's difference from it on single points in r²SCAN. The HSE06 value comes from the same code and supercells as its levels, with no dispersion forces. The rev-vdW-DF2 value comes from single points in VASP on r²SCAN's structures and spins, at each charge within 0.5 eV of the lowest in r²SCAN. HSE06's and rev-vdW-DF2's formation energies haven't been checked against measurements. The charge in mid-gap is 0 in r²SCAN+rVV10, 0 in HSE06, +1 in rev-vdW-DF2. HSE06's value rests on elemental Ir, and a hybrid is poorly suited to a metal with partly filled d bands.", "r²SCAN+rVV10": {"program": "VASP, shifted towards our DFT code", "charge": 0, "energy_eV": 3.53}, "HSE06": {"program": "our DFT code", "charge": 0, "energy_eV": 3.1, "by_charge_with_fermi_level_at_valence_band_top_eV": {"+2": 1.71, "+1": 2.12, "0": 3.1}}, "rev-vdW-DF2": {"program": "VASP, shifted towards our DFT code", "charge": 1, "energy_eV": 3.44}, "agreement": {"on_the_sign": "they agree", "spread_eV": 0.43, "spread_as_percent_of_the_mean_size": 13}}, "explaining_quantities": {"about": "These are for the first supercell, and the charges that came out stable, except those whose energy is only an estimate. Each functional relaxes from the last one's structure, and stops once it's predicted to gain under 8 meV more (16 in r²SCAN, after its first step), so distances may be a few hundredths of an Å off its own minimum, or still the last one's. One k-point can split bonds that should be equal, by as much as 6% for a soft centre in a narrow gap, and so a splitting of that size doesn't show a real distortion. A guest's move off its site may be false too. Orbitals are Kohn–Sham ones at the supercell's one k-point, which misses the band edges, and count from that functional's own valence-band top with no correction for the cell's charge, so they aren't transition levels. The nearest atoms needn't all be bonded.", "host_band_edges_on_r²SCAN+rVV10's_structure_with_the_mean_potentials_aligned": {"r²SCAN+rVV10": {"valence_band_top_eV": 0.0, "conduction_band_bottom_eV": 1.6}, "HSE06": {"valence_band_top_eV": -0.38, "conduction_band_bottom_eV": 1.85}}, "host_static_permittivity_in_r²SCAN_principal_values": [8.5, 8.5, 9.1], "r²SCAN+rVV10": {"moments_and_shares": "within VASP's atomic spheres", "nearest_atoms_of_the_replaced_atom_Å": {"S": [2.53, 2.53, 2.53, 2.54]}, "by_charge": {"+3": {"no_atom_moved_in_this_functional": true, "nearest_atoms_Å": {"S": [2.22, 2.23, 2.23, 2.23]}, "guest_off_its_site_Å": 0.03, "largest_move_of_a_host_atom_Å": 0.33, "the_cell's_moment_μB": 0, "highest_filled_orbital": {"eV": -0.34, "percent_on_the_guest": 9}, "lowest_empty_orbital": {"eV": 0.58, "percent_on_the_guest": 52}}, "+2": {"no_atom_moved_in_this_functional": true, "nearest_atoms_Å": {"S": [2.25, 2.26, 2.26, 2.27]}, "guest_off_its_site_Å": 0.05, "largest_move_of_a_host_atom_Å": 0.33, "the_cell's_moment_μB": 1, "moment_on_the_guest_μB": 0.5, "highest_filled_orbital": {"eV": 0.29, "percent_on_the_guest": 49}, "lowest_empty_orbital": {"eV": 0.82, "percent_on_the_guest": 53}}, "+1": {"nearest_atoms_Å": {"S": [2.31, 2.31, 2.33, 2.33]}, "guest_off_its_site_Å": 0.03, "largest_move_of_a_host_atom_Å": 0.28, "the_cell's_moment_μB": 2, "moment_on_the_guest_μB": 1.11, "highest_filled_orbital": {"eV": 0.51, "percent_on_the_guest": 49}, "lowest_empty_orbital": {"eV": 1.07, "percent_on_the_guest": 55}}, "0": {"nearest_atoms_Å": {"S": [2.37, 2.37, 2.38, 2.38]}, "guest_off_its_site_Å": 0.02, "largest_move_of_a_host_atom_Å": 0.17, "the_cell's_moment_μB": 3, "moment_on_the_guest_μB": 1.78, "highest_filled_orbital": {"eV": 0.79, "percent_on_the_guest": 53}, "lowest_empty_orbital": {"eV": 1.97, "percent_on_the_guest": 63}}}}, "HSE06": {"moments_and_shares": "Hirshfeld's and Voronoi's, in our DFT code", "nearest_atoms_of_the_replaced_atom_Å": {"S": [2.53, 2.53, 2.53, 2.54]}, "by_charge": {"+2": {"nearest_atoms_Å": {"S": [2.25, 2.25, 2.27, 2.27]}, "guest_off_its_site_Å": 0.09, "largest_move_of_a_host_atom_Å": 0.35, "the_cell's_moment_μB": 1, "moment_on_the_guest_μB": 0.53, "highest_filled_orbital": {"eV": 0.17, "percent_on_the_guest": 31}, "lowest_empty_orbital": {"eV": 1.49, "percent_on_the_guest": 40}}, "+1": {"no_atom_moved_in_this_functional": true, "nearest_atoms_Å": {"S": [2.31, 2.31, 2.33, 2.33]}, "guest_off_its_site_Å": 0.03, "largest_move_of_a_host_atom_Å": 0.28, "the_cell's_moment_μB": 2, "moment_on_the_guest_μB": 1.21, "highest_filled_orbital": {"eV": 0.4, "percent_on_the_guest": 32}, "lowest_empty_orbital": {"eV": 1.72, "percent_on_the_guest": 42}}, "0": {"no_atom_moved_in_this_functional": true, "nearest_atoms_Å": {"S": [2.37, 2.37, 2.38, 2.38]}, "guest_off_its_site_Å": 0.02, "largest_move_of_a_host_atom_Å": 0.17, "the_cell's_moment_μB": 3, "moment_on_the_guest_μB": 1.95, "highest_filled_orbital": {"eV": 0.73, "percent_on_the_guest": 36}, "lowest_empty_orbital": {"eV": 2.77, "percent_on_the_guest": 38}}}}, "DD-RSH-CAM": {"moments_and_shares": "Hirshfeld's and Voronoi's, in our DFT code", "nearest_atoms_of_the_replaced_atom_Å": {"S": [2.53, 2.53, 2.53, 2.54]}, "by_charge": {"+3": {"nearest_atoms_Å": {"S": [2.2, 2.2, 2.21, 2.21]}, "guest_off_its_site_Å": 0.02, "largest_move_of_a_host_atom_Å": 0.34, "the_cell's_moment_μB": 0, "highest_filled_orbital": {"eV": -0.37, "percent_on_the_guest": 2}, "lowest_empty_orbital": {"eV": 1.85, "percent_on_the_guest": 36}}, "+2": {"nearest_atoms_Å": {"S": [2.24, 2.24, 2.26, 2.27]}, "guest_off_its_site_Å": 0.1, "largest_move_of_a_host_atom_Å": 0.36, "the_cell's_moment_μB": 1, "moment_on_the_guest_μB": 0.56, "highest_filled_orbital": {"eV": 0.05, "percent_on_the_guest": 27}, "lowest_empty_orbital": {"eV": 2.11, "percent_on_the_guest": 40}}, "+1": {"no_atom_moved_in_this_functional": true, "nearest_atoms_Å": {"S": [2.31, 2.31, 2.33, 2.33]}, "guest_off_its_site_Å": 0.03, "largest_move_of_a_host_atom_Å": 0.28, "the_cell's_moment_μB": 2, "moment_on_the_guest_μB": 1.3, "highest_filled_orbital": {"eV": 0.28, "percent_on_the_guest": 26}, "lowest_empty_orbital": {"eV": 2.26, "percent_on_the_guest": 41}}, "0": {"nearest_atoms_Å": {"S": [2.4, 2.41, 2.41, 2.42]}, "guest_off_its_site_Å": 0.02, "largest_move_of_a_host_atom_Å": 0.14, "the_cell's_moment_μB": 3, "moment_on_the_guest_μB": 2.11, "highest_filled_orbital": {"eV": 0.49, "percent_on_the_guest": 29}, "lowest_empty_orbital": {"eV": 3.55, "percent_on_the_guest": 27}}}}}, "structure": {"host": {"relaxed_in": "r²SCAN+rVV10", "relaxed_by": "our DFT code", "cell": {"a": 4.144, "c": 6.736}, "sites": [["Cd", "2b", "1/3", "2/3", 0], ["S", "2b", "1/3", "2/3", 0.3768]], "starting_structure": "a measured one from the Crystallography Open Database"}, "defect_in_r²SCAN+rVV10": {"supercell_vectors_Å": [[8.287, 0.0, -6.736], [-4.144, 7.177, -6.736], [4.144, 7.177, 6.736]], "the_16_nearest_atoms_from_the_guest_by_charge_Å": {"+3": [["S", 1.83, -1.04, -0.71], ["S", 0.04, 2.1, -0.74], ["S", -1.83, -1.04, -0.74], ["S", 0.03, -0.01, 2.23], ["Cd", -2.1, -1.24, 3.37], ["Cd", -2.02, -1.17, -3.46], ["Cd", -4.17, 0.06, 0.07], ["Cd", 0.01, 2.48, 3.36], ["Cd", 2.06, -1.18, -3.44], ["Cd", 0.05, 2.36, -3.45], ["Cd", -2.03, -3.66, 0.02], ["Cd", 2.19, -1.21, 3.36], ["Cd", -2.14, 3.62, 0.01], ["Cd", 2.07, -3.66, 0.08], ["Cd", 2.18, 3.61, 0.07], ["Cd", 4.23, 0.07, 0.02]], "+2": [["S", -1.84, -1.1, -0.71], ["S", -0.04, 0.07, 2.26], ["S", -0.09, 2.18, -0.62], ["S", 1.79, -1.2, -0.71], ["Cd", -0.03, 2.34, -3.3], ["Cd", 4.08, -0.02, 0.02], ["Cd", 2.02, -1.23, -3.37], ["Cd", 2.07, -1.21, 3.35], ["Cd", 2.07, 3.57, 0.11], ["Cd", -2.05, -1.18, -3.39], ["Cd", -4.15, 0.01, 0.08], ["Cd", -2.11, -1.22, 3.37], ["Cd", -0.06, 2.46, 3.37], ["Cd", -2.07, -3.65, 0.02], ["S", 0.0, 0.01, -4.2], ["Cd", 2.02, -3.72, 0.1]], "+1": [["S", -1.86, -1.03, -0.91], ["S", -0.11, 2.2, -0.71], ["S", 0.15, 0.1, 2.32], ["S", 1.87, -1.19, -0.72], ["Cd", -1.97, -1.12, 3.3], ["Cd", -2.02, -3.52, -0.07], ["Cd", 0.01, 2.36, -3.32], ["Cd", 2.04, 3.53, 0.01], ["Cd", -4.09, 0.02, 0.0], ["Cd", 2.08, -1.18, -3.33], ["Cd", 4.11, -0.01, -0.03], ["Cd", 2.16, -1.18, 3.34], ["Cd", 0.01, 2.47, 3.35], ["Cd", -2.01, -1.14, -3.5], ["Cd", 2.07, -3.66, 0.04], ["Cd", -2.16, 3.62, 0.0]], "0": [["S", 1.94, -1.12, -0.78], ["S", -1.94, -1.12, -0.79], ["S", 0.01, 2.24, -0.79], ["S", 0.02, 0.01, 2.38], ["Cd", -2.03, -1.17, 3.34], ["Cd", -2.03, -1.17, -3.35], ["Cd", 0.02, 2.38, 3.34], ["Cd", 2.05, -3.55, 0.0], ["Cd", 2.07, -1.17, 3.34], ["Cd", -2.05, 3.55, -0.03], ["Cd", 2.08, -1.17, -3.34], ["Cd", -4.1, -0.01, 0.0], ["Cd", 2.05, 3.56, 0.01], ["Cd", -2.06, -3.56, -0.03], ["Cd", 0.02, 2.39, -3.35], ["Cd", 4.11, 0.0, -0.02]]}}}, "notes": {"on all the methods": ["Charges from +3 to −3 were calculated, in a supercell of 48 atoms whose images lie 10.7 Å apart. There, at one mean-value k-point, away from Γ, VASP relaxed 68 defect structures with PBEsol, and then, with r²SCAN+rVV10, the best at each charge that the defect held. A relaxation stops, often at its first step in the second functional, once it is predicted to gain under 4 meV more in the first or 8 meV in the second (16 after its first step), and that gain is counted. One that runs out of steps may have up to 50 meV left. The size correction (after Kumagai and Oba) uses a static permittivity of 8.5 to 9.1 by axis. Of the structures in PBEsol, 28 began from random distortions, at charges of +3, +2, +1, 0 and −1. Where PBEsol left other forms near the best there, the lowest few were relaxed in r²SCAN+rVV10 too. Last, seven in PBEsol began from the best structure of a nearby charge. That stage found no clearly lower state that is counted.", "Only the nearest neighbours are listed, so longer bonds may be left out.", "Every value leaves out spin–orbit coupling, which in r²SCAN+rVV10 hardly changes the host's gap. It is strong in the 5d shell of Ir, so any level or spin that involves that shell is less sure.", "The host was relaxed with its symmetry kept. On a coarser k-mesh that both codes took, VASP's gap with the supercell's PAW files differs from our DFT code's in HSE06 by −0.007 eV (−0.3%), and in DD-RSH-CAM by +0.011 eV (+0.4%).", "DD-RSH-CAM's share of exact exchange comes from the electronic permittivity in r²SCAN, and wasn't made self-consistent.", "The search can still miss a lower structure. In 91 settled defects of a random sample, twelve further random starting structures at each charge that they held lowered the least energy at some Fermi level by over 0.1 eV in 11, in r²SCAN's first supercell. The median of those falls was 0.4 eV (17% of the gap), and the largest 1.9 eV. Counting unstable charges too, 27 of 424 states fell by over 0.1 eV. This record's values include no such further random structures.", "To scale any error here, 0.1 eV is 4.5% of this crystal's gap in HSE06. The tests and other runs of ours that the methods' notes cite mostly used earlier builds of the programs."], "on r²SCAN+rVV10": ["Aligned by the mean electrostatic potential, HSE06's valence-band top lies 0.38 eV below r²SCAN+rVV10's, and its conduction-band bottom 0.26 eV above r²SCAN+rVV10's, whose gap is 1.60 eV with the supercell's settings. Unless it is said below, a deep level stays put while those edges move, so its depth changes by that edge's shift.", "With r²SCAN+rVV10, VASP also relaxed the states that are stable or nearly so in a larger supercell, of 96 atoms whose images lie 13.5 Å apart, and corrected them likewise. That changed their energies by +0.04 eV at +3, +0.09 eV at +2, +0.05 eV at +1, −0.01 eV at 0 and −0.05 eV at −1. The results include those changes, while the structures and the relaxation that follows a capture are the first cell's. Any other charge takes the change of the nearest one that was repeated. Counting from the valence-band top, the first cell alone gave (+2/+1) at 0.56 eV; (+1/0) at 1.13 eV.", "No negative state was found to be stable in the gap (though the crossing (0/−1) lies only 0.14 eV inside the conduction band).", "At a charge of +1, with two unpaired electrons and 72% of the atoms' spin on one Ir, it has 4 S at 2.32 Å, where Cd had 4 S at 2.53 Å. At a charge of 0, with three unpaired electrons and 76% of the atoms' spin on one Ir, it has 4 S at 2.38 Å, where Cd had 4 S at 2.53 Å. At a charge of +2, with one unpaired electron and 66% of the atoms' spin on one Ir, it has 4 S at 2.26 Å, where Cd had 4 S at 2.53 Å. At a charge of +3, it has 4 S at 2.23 Å, where Cd had 4 S at 2.53 Å.", "At a charge of +1 the defect can capture an electron from the conduction-band bottom, which frees 1.15 eV. The atoms then move, by 3.9 amu^½ Å in mass-weighted distance, and give 0.39 eV to phonons, so the emission peaks at 0.77 eV. Of that relaxation, 0.12 eV is the correction for the cell's size, mostly for the ions' polarisation beyond it. The motion and its forces are only those within the cell. By the forces that set off that motion, the phonons' mean energy is 31 meV, and so the Huang–Rhys factor is 13. That makes the band 0.26 eV wide at half its height in the cold, and 0.35 eV at 300 K. The two states' parabolas cross 0.38 eV up, which is the classical barrier to capture without light. Any error in HSE06's gap passes into these energies. Stiff modes rule the phonons' mean energy, so the Huang–Rhys factor is a lower bound. This isn't the light of a transition within Ir's own d or f shells, which wasn't calculated. In our tests of an earlier version of this method in GaN, emission peaks were 0.15 to 0.9 eV too low, or 4 to 26% of its gap.", "Where Ir has a partly filled d or f shell, its levels are less sure, since r²SCAN misplaces such a shell. That near the valence-band top, and at so high a charge, (+3/+2) may not lie in the gap at all, given the error of the correction for the cell's size.", "With the Fermi level at the valence-band top, the formation energy is 11.47 eV at a charge of −3. By these runs that charge is never stable, and in a larger cell the defect may not keep it.", "The size correction reaches 1.7 eV in the first supercell, so the energy at a charge of +3 is less sure. The level (+3/+2) lies inside r²SCAN's own valence band, and would leave the gap if it moved with that edge to HSE06's.", "The chemical potentials rest on energies at 0 K in r²SCAN+rVV10, by our DFT code, of the elements, the host and any competing phases, each relaxed within its symmetry and searched for lower magnetic states in small cells. Those phases were picked from lists of known and predicted crystals by earlier calculations and learned potentials' estimates, so one may have been missed. Unmeasured cells that seem to be only the host with a little of the guest weren't counted.", "The potentials depend on a compound of which our lists have no measured structure. If it isn't really so stable, the defect would usually cost less."], "on HSE06": ["Our DFT code then relaxed the perfect cell and seven of the defect's structures in HSE06, on the same lattice but without dispersion forces. The perfect cell's atoms hardly moved. The valence-band top and the gap of 2.23 eV are HSE06's by our DFT code for the crystal's own cell, whose atoms were relaxed likewise, but on a k-mesh and with its symmetry kept. That hardly changed the gap.", "At each structure's end our DFT code searched for a lower electronic state, with the net spin free. The atoms were held in that search, so it can miss a state that is lower only once they have moved. For the states that count it found none more than 0.03 eV lower.", "With r²SCAN+rVV10, VASP also relaxed the states that are stable or nearly so in a larger supercell, of 96 atoms whose images lie 13.5 Å apart, and corrected them likewise. That changed their energies by +0.04 eV at +3, +0.09 eV at +2, +0.05 eV at +1, −0.01 eV at 0 and −0.05 eV at −1. HSE06 wasn't run in that cell, and its energies at those charges are given the same changes. Any other charge takes the change of the nearest one that was repeated.", "No negative state was found to be stable in the gap (though the crossing (0/−1) lies only 0.29 eV inside the conduction band).", "Counting from the valence-band top, the study from r²SCAN+rVV10's energies, in the same gap, has (+3/+2) at 0.05 eV; (+2/+1) at 0.51 eV; (+1/0) at 1.07 eV.", "At a charge of +1, with two unpaired electrons and 60% of the atoms' spin on one Ir, it has 4 S at 2.32 Å, where Cd had 4 S at 2.53 Å. At a charge of +2, with one unpaired electron and 53% of the atoms' spin on one Ir, it has 4 S at 2.25 to 2.27 Å, where Cd had 4 S at 2.53 Å. At a charge of 0, with three unpaired electrons and 65% of the atoms' spin on one Ir, it has 4 S at 2.38 Å, where Cd had 4 S at 2.53 Å.", "The defect's own relaxation in HSE06 gained 0.03 eV at +3, 0.01 eV at +2, 0.00 eV at +1, 0.00 eV at 0, 0.02 eV at −1, 0.07 eV at −2 and 0.13 eV at −3.", "The atoms then move, by 3.9 amu^½ Å in mass-weighted distance, and give 0.44 eV to phonons, so the emission peaks at 0.81 eV. Of that relaxation, 0.12 eV is the correction for the cell's size, mostly for the ions' polarisation beyond it. The motion and its forces are only those within the cell. By the forces that set off that motion, the phonons' mean energy is 32 meV, and so the Huang–Rhys factor is 14. That makes the band 0.28 eV wide at half its height in the cold, and 0.38 eV at 300 K. The two states' parabolas cross 0.38 eV up, which is the classical barrier to capture without light. Any error in HSE06's gap passes into these energies. Stiff modes rule the phonons' mean energy, so the Huang–Rhys factor is a lower bound. This isn't the light of a transition within Ir's own d or f shells, which wasn't calculated. This hybrid's light, as it's calculated here, wasn't checked against measurement.", "Where Ir has a partly filled d or f shell, its levels are less sure, since its starting structures and spins come from semilocal functionals, and a hybrid too can misplace such a shell."], "on DD-RSH-CAM": ["Our DFT code then relaxed the perfect cell and seven of the defect's structures in DD-RSH-CAM, on the same lattice but without dispersion forces. The perfect cell's atoms hardly moved. The valence-band top and the gap of 2.81 eV are DD-RSH-CAM's by our DFT code for the crystal's own cell, whose atoms were relaxed likewise, but on a k-mesh and with its symmetry kept. That hardly changed the gap. DD-RSH-CAM's share of exact exchange falls from 100% at short range to 18% at long range, which is the inverse of the crystal's electronic permittivity, and is half way between at 0.4 Å.", "At each structure's end our DFT code searched for a lower electronic state, with the net spin free. The atoms were held in that search, so it can miss a state that is lower only once they have moved. For the states that count it found none more than 0.03 eV lower.", "With r²SCAN+rVV10, VASP also relaxed the states that are stable or nearly so in a larger supercell, of 96 atoms whose images lie 13.5 Å apart, and corrected them likewise. That changed their energies by +0.04 eV at +3, +0.09 eV at +2, +0.05 eV at +1, −0.01 eV at 0 and −0.05 eV at −1. DD-RSH-CAM wasn't run in that cell, and its energies at those charges are given the same changes. Any other charge takes the change of the nearest one that was repeated.", "No negative state was found to be stable in the gap (though the crossing (0/−1) lies only 0.20 eV inside the conduction band).", "Counting from the valence-band top, the study from r²SCAN+rVV10's energies, in HSE06's gap of 2.2 eV, has (+3/+2) at 0.05 eV; (+2/+1) at 0.51 eV; (+1/0) at 1.07 eV. That puts (+3/+2) 2.18 eV, (+2/+1) 1.72 eV and (+1/0) 1.15 eV below HSE06's conduction-band bottom.", "At a charge of +1, with two unpaired electrons and 65% of the atoms' spin on one Ir, it has 4 S at 2.32 Å, where Cd had 4 S at 2.53 Å. At a charge of +2, with one unpaired electron and 56% of the atoms' spin on one Ir, it has 4 S at 2.24 to 2.27 Å, where Cd had 4 S at 2.53 Å. At a charge of 0, with three unpaired electrons and 70% of the atoms' spin on one Ir, it has 4 S at 2.41 Å, where Cd had 4 S at 2.53 Å. At a charge of +3, it has 4 S at 2.21 Å, where Cd had 4 S at 2.53 Å.", "The defect's own relaxation in DD-RSH-CAM gained 0.05 eV at +3, 0.02 eV at +2, 0.00 eV at +1, 0.01 eV at 0, 0.04 eV at −1, 0.10 eV at −2 and 0.34 eV at −3.", "The atoms then move, by 3.9 amu^½ Å in mass-weighted distance, and give 0.50 eV to phonons, so the emission peaks at 1.20 eV. Of that relaxation, 0.12 eV is the correction for the cell's size, mostly for the ions' polarisation beyond it. The motion and its forces are only those within the cell. By the forces that set off that motion, the phonons' mean energy is 34 meV, and so the Huang–Rhys factor is 15. That makes the band 0.31 eV wide at half its height in the cold, and 0.40 eV at 300 K. The two states' parabolas cross 0.72 eV up, which is the classical barrier to capture without light. Any error in DD-RSH-CAM's gap passes into these energies. Stiff modes rule the phonons' mean energy, so the Huang–Rhys factor is a lower bound. This isn't the light of a transition within Ir's own d or f shells, which wasn't calculated. This hybrid's light, as it's calculated here, wasn't checked against measurement.", "Where Ir has a partly filled d or f shell, its levels are less sure, since its starting structures and spins come from semilocal functionals, and a hybrid too can misplace such a shell. That near the valence-band top, and at so high a charge, (+3/+2) may not lie in the gap at all, given the error of the correction for the cell's size."]}, "run_times": ["HSE06 single point, with a search for lower states, in our DFT code, 2 runs (48 atoms): 450 to 574 s each on 8 vCPUs (Intel Xeon).", "HSE06 relaxation, with a search for lower states, in our DFT code, 8 runs (48 atoms): 224 to 1,534 s each on 8 vCPUs (AMD EPYC, Intel Xeon).", "HSE06 band edges of the host in our DFT code (4 atoms): 19 s on 16 vCPUs (Intel Xeon).", "HSE06 relaxation of the host's own cell in our DFT code (4 atoms): 7 s on 8 vCPUs (AMD EPYC).", "DD-RSH-CAM single point, with a search for lower states, in our DFT code, 2 runs (48 atoms): 212 to 940 s each on 8 vCPUs (AMD EPYC, Intel Xeon).", "DD-RSH-CAM relaxation, with a search for lower states, in our DFT code, 9 runs (48 atoms): 403 to 1,958 s each on 8 vCPUs (AMD EPYC, Intel Xeon).", "DD-RSH-CAM band edges of the host in our DFT code (4 atoms): 26 s on 16 vCPUs (Intel Xeon).", "DD-RSH-CAM relaxation of the host's own cell in our DFT code (4 atoms): 24 s on 8 vCPUs (Intel Xeon).", "HSE06 single point of a reference in our DFT code, 2 runs (1 to 2 atoms): 16 to 24 s each on 8 vCPUs (AMD EPYC).", "r²SCAN+rVV10 single point, with a search for lower states, in our DFT code, 5 runs (48 atoms): 65 to 213 s each on 8 vCPUs (AMD EPYC, Intel Xeon).", "r²SCAN+rVV10 single point of a reference in our DFT code, 2 runs (1 to 2 atoms): 5 to 10 s each on 8 vCPUs (AMD EPYC, Intel Xeon).", "G₀W₀ of the host in our DFT code (4 atoms): 11 s on 16 vCPUs (AMD EPYC).", "G₀W₀ of a doped supercell in our DFT code (48 atoms): 79 s on 16 vCPUs (AMD EPYC)."]}